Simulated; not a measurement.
{"series": "Knocking Si, kicked with any ligands of its own, off Si(110), with one H on each top Si atom, along the normal, after a modification (3 in the cell, or 2.4 per nm²)", "what_changes": "the modifier, and with it the site", "about": "These values are gathered from the members' own records, and the series may have further members that aren't given here. A pair of members is compared in the methods that have both. The methods disagree on it if two put it in opposite orders, each by more than any stated margin, and it's otherwise too close to tell if one is within that margin. Signs are counted likewise. A percentage is null where the mean size is within the margin. Agreement between methods doesn't show that they're right.", "quantities": [{"quantity": "the least kick that takes it off, in eV", "methods_and_checks": ["Molecular dynamics in r²SCAN in VASP, on few k-points, with each threshold found to within 3%. Where surfaces are compared, each has one site, chosen for its few bonds to the host, and beside a foreign atom if any is. It needn't be the easiest site. A group's atoms all get the same velocity, and the threshold for a recoil of just one of them could be quite different. A sample was searched again in other functionals. Three thresholds in r²SCAN were checked against electron-beam damage. A threshold's largest part is the energy to free an atom, which was checked by 24 elements' cohesive energies, without zero-point or spin–orbit terms. In r²SCAN those are a mean of 0.36 eV (6%) off, and the differences between elements 0.51 eV (25%), of which 94% have the right sign. The three thresholds meet the marks that were set beforehand, but those differences miss theirs, of 20%, so a comparison between elemental solids is rough."], "members": [{"member": "H replaced by F: SiF from atom 65, with 3 bonds to Si", "note": "After a weaker kick it comes back while moving fast sideways, and might then bounce off.", "r²SCAN": 9.6}, {"member": "added HCl: SiHCl₂ from atom 70, with 1 bond to Si", "note": "SiHCl₂(SiH₂) leaves. Its own record lists doubts.", "r²SCAN": 6.12}, {"member": "added HF: SiF₃ from atom 80, with 1 bond to Si", "r²SCAN": 5.17}]}, {"quantity": "the frozen removal energy, in eV", "methods_and_checks": ["In VASP, on few k-points. The energy to take the kicked atoms far away with every atom frozen, theirs and the slab's, as single points on the r²SCAN structure. The slab and the free atoms are each neutral, and each the lowest that a few starting spins led to. The other methods start from r²SCAN's electronic states, and only rVV10 has long-range dispersion. Nothing relaxes, so it's more than a desorption energy. It can't be measured."], "members": [{"member": "H replaced by F: SiF from atom 65, with 3 bonds to Si", "r²SCAN": 6.61, "r²SCAN+rVV10": 6.79, "PBEsol": 6.55, "RPBE": 5.8, "HSE06": 6.64}, {"member": "added HCl: SiHCl₂ from atom 70, with 1 bond to Si", "note": "Its own record lists doubts.", "r²SCAN": 3.05, "r²SCAN+rVV10": 3.24, "PBEsol": 3.18, "RPBE": 2.69, "HSE06": 3.05}, {"member": "added HF: SiF₃ from atom 80, with 1 bond to Si", "r²SCAN": 3.1, "r²SCAN+rVV10": 3.28, "PBEsol": 3.2, "RPBE": 2.68, "HSE06": 3.08}], "agreement": {"margin": 0.1, "all methods": {"on_each_member's_sign": {"agree": 3, "disagree": 0}, "on_each_pair's_order": {"agree": 2, "disagree": 0, "too_close_to_tell": 1}}, "r²SCAN+rVV10 against r²SCAN": {"on_each_member's_sign": {"agree": 3, "disagree": 0}, "on_each_pair's_order": {"agree": 2, "disagree": 0, "too_close_to_tell": 1}, "mean_difference": 0.183, "mean_absolute_difference_as_percent_of_the_mean_size": 4.3, "mean_absolute_difference_in_changes_between_members_as_percent_of_their_mean_size": 0.3}, "PBEsol against r²SCAN": {"on_each_member's_sign": {"agree": 3, "disagree": 0}, "on_each_pair's_order": {"agree": 2, "disagree": 0, "too_close_to_tell": 1}, "mean_difference": 0.0567, "mean_absolute_difference_as_percent_of_the_mean_size": 2.3, "mean_absolute_difference_in_changes_between_members_as_percent_of_their_mean_size": 5.3}, "RPBE against r²SCAN": {"on_each_member's_sign": {"agree": 3, "disagree": 0}, "on_each_pair's_order": {"agree": 2, "disagree": 0, "too_close_to_tell": 1}, "mean_difference": -0.53, "mean_absolute_difference_as_percent_of_the_mean_size": 12.5, "mean_absolute_difference_in_changes_between_members_as_percent_of_their_mean_size": 12.6}, "HSE06 against r²SCAN": {"on_each_member's_sign": {"agree": 3, "disagree": 0}, "on_each_pair's_order": {"agree": 2, "disagree": 0, "too_close_to_tell": 1}, "mean_difference": 0.00333, "mean_absolute_difference_as_percent_of_the_mean_size": 0.4, "mean_absolute_difference_in_changes_between_members_as_percent_of_their_mean_size": 1.4}}}]}